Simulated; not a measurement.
{"formula": "Y2CoGeO6", "space_group": "P2_1/c", "property": "magnetic ground state among collinear orders", "method": {"name": "r²SCAN+U (U = 2.3 eV on Co)", "program": "dft", "known_error": "On oxides and halides with a U in our tests, it told rightly whether a magnet has a net moment or is an antiferromagnet in 158 of 184, missed measured ordered moments by 0.3 μB on average, and gave an order to 10 of 11 that really have none. Its competing phases and elements may have used any of our builds. Put on one zero, their energies agreed within 0.13 meV per atom in nine of ten, but about one magnetic run in fifty ended in another state."}, "notes": ["The moments are spins alone, and a site's is that within a sphere whose radius is about 0.4 of its atom's shortest bond.", "A label such as O1 counts that element's sites, in the structure's order.", "In our tests on oxides, the gap in r²SCAN with a U missed measured ones by 0.5 eV on average, and was about as often too wide as too narrow."], "caution": "Some of these results are doubtful; see the notes after them.", "structure": {"cell": {"a": 5.263, "b": 5.591, "c": 9.149, "beta": 124.62}, "sites": [["Y", "4e", 0.2293, 0.0707, 0.7493], ["Co", "2a", 0, 0, 0], ["Ge", "2d", 0.5, 0, 0.5], ["O", "4e", 0.1544, 0.1821, 0.4481], ["O", "4e", 0.2627, 0.7108, 0.4397], ["O", "4e", 0.3731, 0.0396, 0.2621]], "relaxed_in": "r²SCAN+U (U = 2.3 eV on Co)", "starting_structure": "a calculated one from the Alexandria database"}, "values": {"magnetic_order": "antiferromagnetic", "kind_of_order_is_decided_in_this_method": true, "net_moment_μB_per_formula_unit": 0.0, "site_moments_μB": {"Co": [2.6, -2.6], "O1": [0.03, -0.03], "O2": [0.03, -0.03], "O3": [0.03, -0.03]}, "list_of_orders": [{"order": "the ground state's order (spins opposed in all of the Co–Co pairs at 5.26 Å, half at 5.36 Å and all at 5.59 Å)", "energy_meV_per_magnetic_atom": -3.3}, {"order": "spins opposed in all of the Co–Co pairs at 5.26 Å, none at 5.36 Å and none at 5.59 Å", "energy_meV_per_magnetic_atom": -2.4}, {"order": "spins opposed in none of the Co–Co pairs at 5.26 Å, all at 5.36 Å and none at 5.59 Å", "energy_meV_per_magnetic_atom": -2.3}, {"order": "spins opposed in all of the Co–Co pairs at 5.26 Å, half at 5.36 Å and none at 5.59 Å", "energy_meV_per_magnetic_atom": -2.2}, {"order": "parallel spins", "energy_meV_per_magnetic_atom": 0}]}, "ground_state": {"method": "r²SCAN+U", "program": "dft", "energy_above_hull_meV_per_atom": 0}, "notes_on_the_results": {"notes": ["By their coarse meshes of k-points, the list's energies can be several meV off.", "Spins are opposed in all of the Co–Co pairs at 5.26 Å and in half at 5.36 Å. The spins form alternating (1 1 −1) layers, 3.8 Å apart.", "This is the lowest state found from nine collinear starts. The list's distances and energies, per Co, are from rougher runs with fewer k-points, on the structure relaxed from parallel spins. With the full k-points, and relaxed only where that promised a gain, this state lies 3.3 meV per Co below parallel spins. Relaxing this order promised next to no gain, so its structure is the one to which the parallel start relaxed. The list leaves out further states, from −2.1 up.", "The electrons with a U may settle in several states, and this is the lowest that a search found in this cell."]}}